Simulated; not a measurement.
{"series": "Ions by the loss of I from SnMe₄₋ₙIₙ, in the gas", "what_changes": "the number of Me ligands that I replaces, n", "about": "These values are gathered from the members' own records, and the series may have further members that aren't given here. A pair of members is compared in the methods that have both. The methods disagree on it if two put it in opposite orders, each by more than any stated margin, and it's otherwise too close to tell if one is within that margin. Signs are counted likewise. A percentage is null where the mean size is within the margin. Agreement between methods doesn't show that they're right.", "quantities": [{"quantity": "the threshold at 0 K of dissociative attachment, with the electron on what is lost, in eV", "methods_and_checks": ["A threshold is the least energy that an electron has to bring for the parts at rest, with no barrier or resonance calculated, and a negative one means that the step gives out energy. Single points in PySCF, in a triple-zeta basis with diffuse functions (quadruple zeta for CCSD(T)), on ωB97X-D3(BJ) structures, with a shared spin–orbit shift and, unless the value is vertical, zero-point energy. A member may never have been made. Each ion has the lowest form that any start reached. Other isomers weren't searched for, and may lie lower. Thresholds of attachment aren't checked against measurements."], "members": [{"member": "e⁻ + SnMe3I → SnMe3 + I⁻", "ωB97M-V": 0.07, "PBE0-D3(BJ)": 0.11, "r²SCAN-D4": 0.0, "B2GP-PLYP-D3(BJ)": 0.2, "CCSD(T)": 0.1}, {"member": "e⁻ + SnMe2I2 → SnMe2I + I⁻", "ωB97M-V": -0.19, "PBE0-D3(BJ)": -0.15, "r²SCAN-D4": -0.26, "B2GP-PLYP-D3(BJ)": -0.06, "CCSD(T)": -0.15}, {"member": "e⁻ + SnMeI3 → SnMeI2 + I⁻", "ωB97M-V": -0.46, "PBE0-D3(BJ)": -0.43, "r²SCAN-D4": -0.56, "B2GP-PLYP-D3(BJ)": -0.34, "CCSD(T)": -0.42}, {"member": "e⁻ + SnI4 → SnI3 + I⁻", "ωB97M-V": -0.72, "PBE0-D3(BJ)": -0.71, "r²SCAN-D4": -0.85, "B2GP-PLYP-D3(BJ)": -0.62, "CCSD(T)": -0.69}], "agreement": {"margin": 0.05, "all methods": {"on_each_member's_sign": {"agree": 3, "disagree": 0, "too_close_to_tell": 1}, "on_each_pair's_order": {"agree": 6, "disagree": 0}}, "PBE0-D3(BJ) against ωB97M-V": {"on_each_member's_sign": {"agree": 4, "disagree": 0}, "on_each_pair's_order": {"agree": 6, "disagree": 0}, "mean_difference": 0.03, "mean_absolute_difference_as_percent_of_the_mean_size": 8.3, "mean_absolute_difference_in_changes_between_members_as_percent_of_their_mean_size": 3.8}, "r²SCAN-D4 against ωB97M-V": {"on_each_member's_sign": {"agree": 3, "disagree": 0, "too_close_to_tell": 1}, "on_each_pair's_order": {"agree": 6, "disagree": 0}, "mean_difference": -0.0925, "mean_absolute_difference_as_percent_of_the_mean_size": 25.7, "mean_absolute_difference_in_changes_between_members_as_percent_of_their_mean_size": 8.0}, "B2GP-PLYP-D3(BJ) against ωB97M-V": {"on_each_member's_sign": {"agree": 4, "disagree": 0}, "on_each_pair's_order": {"agree": 6, "disagree": 0}, "mean_difference": 0.12, "mean_absolute_difference_as_percent_of_the_mean_size": 33.3, "mean_absolute_difference_in_changes_between_members_as_percent_of_their_mean_size": 3.8}, "CCSD(T) against ωB97M-V": {"on_each_member's_sign": {"agree": 4, "disagree": 0}, "on_each_pair's_order": {"agree": 6, "disagree": 0}, "mean_difference": 0.035, "mean_absolute_difference_as_percent_of_the_mean_size": 9.7, "mean_absolute_difference_in_changes_between_members_as_percent_of_their_mean_size": 1.5}}}, {"quantity": "the threshold at 0 K of dissociative ionisation, in eV", "methods_and_checks": ["A threshold is the least energy that an electron has to bring for the parts at rest, with no barrier or resonance calculated, and a negative one means that the step gives out energy. Single points in PySCF, in a triple-zeta basis with diffuse functions (quadruple zeta for CCSD(T)), on ωB97X-D3(BJ) structures, with a shared spin–orbit shift and, unless the value is vertical, zero-point energy. A member may never have been made. Each ion has the lowest form that any start reached. Other isomers weren't searched for, and may lie lower. The check that follows covers only the members that are marked as within it. On 16 measured thresholds of dissociative ionisation (of halomethanes, three hydrides and three carbonyls), ωB97M-V is off by a mean of 0.25 eV (2.1%), which passes the limit of 3% that was set beforehand, as do its trends."], "members": [{"member": "e⁻ + SnMe3I → SnMe3⁺ + I + 2 e⁻", "ωB97M-V": 9.3, "PBE0-D3(BJ)": 9.37, "r²SCAN-D4": 9.41, "B2GP-PLYP-D3(BJ)": 9.4, "CCSD(T)": 9.4}, {"member": "e⁻ + SnMe2I2 → SnMe2I⁺ + I + 2 e⁻", "ωB97M-V": 9.55, "PBE0-D3(BJ)": 9.61, "r²SCAN-D4": 9.61, "B2GP-PLYP-D3(BJ)": 9.61, "CCSD(T)": 9.59}, {"member": "e⁻ + SnMeI3 → SnMeI2⁺ + I + 2 e⁻", "ωB97M-V": 9.76, "PBE0-D3(BJ)": 9.8, "r²SCAN-D4": 9.78, "B2GP-PLYP-D3(BJ)": 9.79, "CCSD(T)": 9.75}, {"member": "e⁻ + SnI4 → SnI3⁺ + I + 2 e⁻", "ωB97M-V": 9.94, "PBE0-D3(BJ)": 9.97, "r²SCAN-D4": 9.93, "B2GP-PLYP-D3(BJ)": 9.93, "CCSD(T)": 9.88}], "agreement": {"margin": 0.05, "all methods": {"on_each_member's_sign": {"agree": 4, "disagree": 0}, "on_each_pair's_order": {"agree": 6, "disagree": 0}}, "PBE0-D3(BJ) against ωB97M-V": {"on_each_member's_sign": {"agree": 4, "disagree": 0}, "on_each_pair's_order": {"agree": 6, "disagree": 0}, "mean_difference": 0.05, "mean_absolute_difference_as_percent_of_the_mean_size": 0.5, "mean_absolute_difference_in_changes_between_members_as_percent_of_their_mean_size": 6.6}, "r²SCAN-D4 against ωB97M-V": {"on_each_member's_sign": {"agree": 4, "disagree": 0}, "on_each_pair's_order": {"agree": 6, "disagree": 0}, "mean_difference": 0.045, "mean_absolute_difference_as_percent_of_the_mean_size": 0.5, "mean_absolute_difference_in_changes_between_members_as_percent_of_their_mean_size": 18.8}, "B2GP-PLYP-D3(BJ) against ωB97M-V": {"on_each_member's_sign": {"agree": 4, "disagree": 0}, "on_each_pair's_order": {"agree": 6, "disagree": 0}, "mean_difference": 0.045, "mean_absolute_difference_as_percent_of_the_mean_size": 0.5, "mean_absolute_difference_in_changes_between_members_as_percent_of_their_mean_size": 16.9}, "CCSD(T) against ωB97M-V": {"on_each_member's_sign": {"agree": 4, "disagree": 0}, "on_each_pair's_order": {"agree": 6, "disagree": 0}, "mean_difference": 0.0175, "mean_absolute_difference_as_percent_of_the_mean_size": 0.5, "mean_absolute_difference_in_changes_between_members_as_percent_of_their_mean_size": 24.9}}}, {"quantity": "the threshold at 0 K of dissociative attachment, with the electron on what remains, in eV", "methods_and_checks": ["A threshold is the least energy that an electron has to bring for the parts at rest, with no barrier or resonance calculated, and a negative one means that the step gives out energy. Single points in PySCF, in a triple-zeta basis with diffuse functions (quadruple zeta for CCSD(T)), on ωB97X-D3(BJ) structures, with a shared spin–orbit shift and, unless the value is vertical, zero-point energy. A member may never have been made. Each ion has the lowest form that any start reached. Other isomers weren't searched for, and may lie lower. Thresholds of attachment aren't checked against measurements."], "members": [{"member": "e⁻ + SnMe3I → SnMe3⁻ + I", "ωB97M-V": 1.43, "PBE0-D3(BJ)": 1.61, "r²SCAN-D4": 1.49, "B2GP-PLYP-D3(BJ)": 1.55, "CCSD(T)": 1.41}, {"member": "e⁻ + SnMe2I2 → SnMe2I⁻ + I", "ωB97M-V": 0.28, "PBE0-D3(BJ)": 0.47, "r²SCAN-D4": 0.39, "B2GP-PLYP-D3(BJ)": 0.41, "CCSD(T)": 0.28}, {"member": "e⁻ + SnMeI3 → SnMeI2⁻ + I", "ωB97M-V": -0.77, "PBE0-D3(BJ)": -0.58, "r²SCAN-D4": -0.65, "B2GP-PLYP-D3(BJ)": -0.63, "CCSD(T)": -0.74}, {"member": "e⁻ + SnI4 → SnI3⁻ + I", "ωB97M-V": -1.71, "PBE0-D3(BJ)": -1.54, "r²SCAN-D4": -1.61, "B2GP-PLYP-D3(BJ)": -1.58, "CCSD(T)": -1.67}], "agreement": {"margin": 0.05, "all methods": {"on_each_member's_sign": {"agree": 4, "disagree": 0}, "on_each_pair's_order": {"agree": 6, "disagree": 0}}, "PBE0-D3(BJ) against ωB97M-V": {"on_each_member's_sign": {"agree": 4, "disagree": 0}, "on_each_pair's_order": {"agree": 6, "disagree": 0}, "mean_difference": 0.183, "mean_absolute_difference_as_percent_of_the_mean_size": 17.4, "mean_absolute_difference_in_changes_between_members_as_percent_of_their_mean_size": 0.7}, "r²SCAN-D4 against ωB97M-V": {"on_each_member's_sign": {"agree": 4, "disagree": 0}, "on_each_pair's_order": {"agree": 6, "disagree": 0}, "mean_difference": 0.0975, "mean_absolute_difference_as_percent_of_the_mean_size": 9.3, "mean_absolute_difference_in_changes_between_members_as_percent_of_their_mean_size": 1.8}, "B2GP-PLYP-D3(BJ) against ωB97M-V": {"on_each_member's_sign": {"agree": 4, "disagree": 0}, "on_each_pair's_order": {"agree": 6, "disagree": 0}, "mean_difference": 0.13, "mean_absolute_difference_as_percent_of_the_mean_size": 12.4, "mean_absolute_difference_in_changes_between_members_as_percent_of_their_mean_size": 0.6}, "CCSD(T) against ωB97M-V": {"on_each_member's_sign": {"agree": 4, "disagree": 0}, "on_each_pair's_order": {"agree": 6, "disagree": 0}, "mean_difference": 0.0125, "mean_absolute_difference_as_percent_of_the_mean_size": 2.1, "mean_absolute_difference_in_changes_between_members_as_percent_of_their_mean_size": 2.0}}}]}